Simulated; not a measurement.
{"property": "how strain changes a point defect's energies", "host": "fcc Cu", "formula": "Cu", "defect": "Ti on a site of Cu", "symbol": "Ti_Cu", "method": "Plane-wave PAW DFT, in a supercell of 108 sites with 6×6×6 k-points, Methfessel–Paxton smearing of 0.2 eV and the defect's own symmetry, at 0 K and without vibrations, dispersion or spin–orbit coupling. It started on that site and was rattled and relaxed, and no other site was searched. PBEsol relaxed the atoms to 0.005 eV/Å without strain, and to 0.01 at each strain of the series. r²SCAN and RPBE each moved the atoms again, without strain. Each method has its own lattice and elastic constants, and its cutoff's middle is 390 eV in PBEsol, 450 eV in r²SCAN and 390 eV in RPBE. Each relaxed cell was searched for lower electronic states of that symmetry. A strained one starts from the unstrained structure and magnetic order, so another form may come lower under strain. Dipoles come from the stress less the perfect supercell's, averaged over the defect's own symmetry.", "known_error": "On about 4×4×4 k-points the main method (PBEsol, or RPBE in Fe, Co and Ni) missed 63 measured volumes of solutes and vacancies in elemental metals by just over 25% of their mean size on average, with every clear sign right, which narrowly fails a mark that was set beforehand. It was worst in iron and for both vacancies that were checked, whose contractions came out about twice the measured ones. No compound was checked. The series' departures from straight lines depend on the k-mesh, and are unsure.", "definitions": "Strain and stress are positive in tension. The conventional cell's a lies along x and its b in the plane of x and y, and tensors are listed as xx, yy, zz, yz, xz and xy. The elastic dipole is minus the formation energy's slope in the strain, with the atoms' chemical potentials fixed. The relaxation volume is that energy's slope in the pressure, where 1 Å³ is 6.24 meV/GPa. It's the crystal's change of volume at a fixed number of sites. An atom's listed neighbours are only its nearest, and may leave out bonds that are over about a tenth longer. Under biaxial strain the crystal is a film on the named plane with a free face, and under uniaxial stress a bar along the named direction with free sides, both by linear elasticity.", "notes": [], "host_crystal": {"space_group": "Fm-3m", "a_b_c_Å": {"PBEsol": [3.563, 3.563, 3.563], "r²SCAN": [3.576, 3.576, 3.576], "RPBE": [3.673, 3.673, 3.673]}, "volume_per_atom_Å3": {"PBEsol": 11.31, "r²SCAN": 11.43, "RPBE": 12.39}, "bulk_modulus_GPa": {"PBEsol": 168, "r²SCAN": 163, "RPBE": 124}, "elastic_constants_in_PBEsol_GPa": {"C11": 210, "C12": 148, "C44": 93}}, "structure_in_PBEsol": {"point_group_within_0.04_Å": "m-3m", "in_words": "One Ti has 12 Cu at 2.56 Å, and lies on a site of Cu, which in the perfect crystal has 12 neighbours at a mean 2.52 Å.", "nearest_atoms_Å": ["Ti 0.00 0.00 0.00", "Cu 1.81 1.81 0.00", "Cu 1.81 0.00 1.81", "Cu 1.81 0.00 -1.81", "Cu -1.81 1.81 0.00", "Cu -1.81 -1.81 0.00", "Cu 0.00 -1.81 -1.81", "Cu -1.81 0.00 1.81", "Cu 0.00 1.81 1.81", "Cu 0.00 -1.81 1.81", "Cu 1.81 -1.81 0.00", "Cu -1.81 0.00 -1.81", "Cu 0.00 1.81 -1.81"]}, "Bader_charges_and_volumes_in_PBEsol": "Ti +1.27 e and 9.7 Å³", "elastic_dipole_eV": {"PBEsol": [5.1, 5.1, 5.1, 0.0, 0.0, 0.0], "r²SCAN": [5.3, 5.3, 5.3, 0.0, 0.0, 0.0], "RPBE": [3.9, 3.9, 3.9, 0.0, 0.0, 0.0]}, "relaxation_volume_Å3": {"PBEsol": 4.8, "r²SCAN": 5.2, "RPBE": 5.0}, "slopes_of_the_formation_energy": {"meV_per_%_of_biaxial_strain": {"(1 1 1)": {"PBEsol": -65, "r²SCAN": -68, "RPBE": -51}}, "meV_per_%_of_strain_under_uniaxial_stress": {"[1 0 0]": {"PBEsol": -9, "r²SCAN": -9, "RPBE": -7}}}, "agreement_of_the_methods": "Each of the defect's volumes and slopes has 3 methods. Of the 3 that aren't close to zero, they agree on every sign, and their range is a median 19% of the largest size.", "series_in_PBEsol": {"hydrostatic_pressure": {"volume_change_%": [-1.5, 0.0, 1.5], "pressure_GPa": [2.62, 0.0, -2.42], "defect": {"change_in_formation_energy_meV": [78, 0, -74], "mean_distance_from_Ti_to_its_12_nearest_Cu_Å": [2.545, 2.558, 2.571]}}, "biaxial_strain_on_(1 1 1)": {"strain_%": [-2.0, -1.0, 0.0, 1.0, 2.0], "stress_GPa": [-7.39, -3.45, 0.0, 3.0, 5.59], "volume_change_per_unit_strain": 1.28, "defect": {"change_in_formation_energy_meV": [121, 62, 0, -66, -134], "mean_distance_from_Ti_to_its_12_nearest_Cu_Å": [2.537, 2.547, 2.558, 2.569, 2.581]}}, "uniaxial_stress_along_[1 0 0]": {"strain_%": [-1.0, 0.0, 1.0], "stress_GPa": [-0.84, 0.0, 0.92], "volume_change_per_unit_strain": 0.17, "defect": {"change_in_formation_energy_meV": [6, 0, -12], "mean_distance_from_Ti_to_its_12_nearest_Cu_Å": [2.557, 2.558, 2.56]}}}, "run_times": ["PBEsol relaxation, in the DFT code (108 atoms): 52 s on 16 vCPUs (AMD EPYC).", "PBEsol relaxation and search for lower states of the perfect supercell, in the DFT code (108 atoms): 97 s on 16 vCPUs (AMD EPYC).", "PBEsol relaxation and search for lower states, in the DFT code (108 atoms): 215 s on 16 vCPUs (AMD EPYC).", "PBEsol relaxations and searches for lower states under strain of the perfect supercell, in the DFT code, 3 runs (108 atoms): 188 to 778 s each on 16 vCPUs (AMD EPYC).", "PBEsol relaxations and searches for lower states under strain, in the DFT code, 3 runs (108 atoms): 397 to 1,461 s each on 16 vCPUs (AMD EPYC).", "r²SCAN relaxation and search for lower states of the perfect supercell, in the DFT code (108 atoms): 186 s on 16 vCPUs (AMD EPYC).", "r²SCAN relaxation and search for lower states, in the DFT code (108 atoms): 318 s on 16 vCPUs (AMD EPYC).", "RPBE relaxation and search for lower states of the perfect supercell, in the DFT code (108 atoms): 114 s on 16 vCPUs (AMD EPYC).", "RPBE relaxation and search for lower states, in the DFT code (108 atoms): 231 s on 16 vCPUs (AMD EPYC)."]}